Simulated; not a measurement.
{"formula": "LiAlO2", "space_group": "P4_12_12", "property": "relaxed structure and ground state", "method": {"name": "MS2", "program": "VASP 6.6.1", "in_general": "The crystal is relaxed with density functional theory in VASP, a plane-wave PAW code, using MS2, a meta-GGA functional, with spin. DFT starts from a learned potential's guess (PET-MAD or PET-OMat) where that lies near the starting structure, and from the starting structure too where the guess goes far. A few collinear magnetic orders are tried wherever a moment survives, and the relaxation keeps the starting symmetry unless such an order lowers it. All this is at 0 K, for perfectly ordered crystals, without zero-point energy, spin–orbit coupling, a Hubbard U or long-range dispersion forces. VASP gives the energies, forces and stresses, and our own optimiser moves the atoms and the cell, with the stress corrected for the finite cutoff. In our tests, runs on one structure settled in states up to 0.17 eV per atom apart, and volumes were up to 8% too small."}, "structure": {"cell": {"a": 5.153, "c": 6.232}, "sites": [["Li", "4a", 0.1857, 0.1857, 0], ["Al", "4a", 0.8244, 0.8244, 0], ["O", "8b", 0.1651, 0.7926, 0.9793]], "relaxed_in": "MS2", "starting_structure": "a measured one from the Crystallography Open Database", "before_relaxation": {"space_group": "P4_12_12", "cell": {"a": 5.159, "c": 6.27}, "sites": [["Li", "4a", 0.1864, 0.1864, 0], ["Al", "4a", 0.8261, 0.8261, 0], ["O", "8b", 0.1631, 0.7903, 0.9774]]}}, "values": {"volume_Å3_per_atom": 10.34, "density_g_per_cm3": 2.65, "formation_energy_eV_per_atom": -2.814, "band_gap_eV": 5.14, "least_direct_gap_eV": 5.14, "magnetic_order": "none"}, "measured": ["Measured at 345 K: a = 5.159 Å and c = 6.270 Å (Wiedemann et al., Chemistry of Materials, 2016; COD 4002659). The relaxed volume is 0.8% smaller. In the measured cell, the relaxed fractional coordinates put every atom within 0.02 Å of its measured place."], "notes_on_the_results": {"notes": ["Relaxed LiAlO₂: space group P4_12_12, 16 atoms in the primitive cell, 10.34 Å³ per atom, 2.65 g/cm³", "Neighbours: Li has 4 O (2 at 1.93 and 2 at 2.03 Å) [LiO₄, with angles of 84, 111 and 122°]. Al has 4 O (2 at 1.75 and 2 at 1.77 Å) [AlO₄ tetrahedron, angles 101 to 112°]. O has 2 Al at 1.75 and 1.77 Å and 2 Li at 1.93 and 2.03 Å. The shortest Li–Al distance is 2.63 Å, Li–Li 3.08 Å and Al–Al 3.11 Å.", "Formation energy: −2.814 eV per atom, from bcc Li (space group Im-3m), fcc Al (space group Fm-3m) and O₂ molecules.", "Magnetism: no moments survive from a start with parallel spins.", "Band gap (MS2): 5.14 eV, direct, at Γ."]}, "run_times": {"this_calculation": ["VASP, MS2 single point, 2 runs (16 atoms): 2.3 min (36 k-points, spin-polarised, light settings) and 2.7 min (128 k-points) on 4 vCPUs (AMD EPYC).", "The learned potential PET-OMat, finite-difference Hessian to precondition DFT's relaxation (16 atoms): 9 s on 4 vCPUs (Intel Xeon).", "VASP, MS2 relaxation (16 atoms, 36 k-points, 3 steps): 4.0 min on 4 vCPUs (AMD EPYC).", "VASP, MS2 single point with band energies (16 atoms, 64 k-points, bands at 61 k-points): 6.8 min on 4 vCPUs (AMD EPYC).", "Together these used 64 vCPU-minutes."]}}